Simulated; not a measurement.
{"formula": "CuCo3Sn2S8", "space_group": "Imm2", "property": "phonon spectrum", "method": {"name": "harmonic phonons by finite displacements in r²SCAN", "program": "The DFT code for the forces and phonopy 4.13 for the interpolation, with our own scripts for the force constants and sums", "known_error": "In our tests on crystals that r²SCAN makes magnetic metals, the highest optical frequency at Γ, without any longitudinal shift, was typically 4% from the measured one and at worst 19% (12 crystals), but it gave a stable ferromagnet (hcp Co) a large imaginary mode in two programs."}, "notes": ["The force constants are from frozen waves at 5 distinct wavevectors, on a superlattice that is at least 13 Å across.", "The electrons are smeared by 0.15 eV, which weakens any anomaly that comes from the Fermi surface.", "The sums over the modes are given whether or not the crystal survives to each temperature, and leave out anharmonicity, thermal expansion, the electrons' part and the spins' part.", "The k-points can move a metal's low modes far: in our tests a denser mesh raised one by half in one metal, and made a large imaginary one real in another.", "An instability that the Fermi surface causes between the calculated wavevectors could be missed, as could a weak one to a uniform strain.", "The Debye temperature is that of a Debye spectrum with the same mean frequency, and can lie far from the usual one, which rests on the sound waves.", "The dispersion's lines are in the reciprocal axes of the conventional cell, and run from Γ up to the wave that doubles the primitive cell. A point with * is interpolated, which is least sure for the lowest branches, and can make a real mode imaginary.", "Wavevectors q are in the reciprocal axes of the conventional cell.", "The values leave out spin–orbit coupling.", "The remaining notes are on the crystal's structure and ground state.", "r²SCAN can give a metal moments that are too large, or that the real one lacks, and can choose the wrong order."], "caution": "Some of these results are doubtful; see the notes after them.", "values": {"has_imaginary_modes": false, "highest_frequency_cm-1": 398, "optical_frequencies_at_gamma_cm-1": [80, 91, 94, 110, 110, 122, 125, 130, 139, 151, 191, 200, 208, 211, 225, 233, 243, 248, 252, 259, 270, 273, 278, 290, 293, 296, 299, 308, 313, 318, 324, 326, 328, 333, 351, 351, 360, 378, 398], "frequencies_at_zone_boundary_cm-1": {"q = (1/2, 0, 1/2)": [57, 67, 80, 89, 97, 110, 111, 112, 119, 130, 142, 165, 169, 176, 180, 198, 202, 220, 243, 247, 258, 265, 265, 271, 273, 278, 287, 292, 293, 302, 303, 307, 316, 316, 326, 330, 337, 353, 353, 363, 374, 386], "q = (0, 1/2, 1/2)": [63, 68, 79, 82, 105, 113, 116, 124, 125, 134, 149, 150, 154, 170, 200, 200, 206, 229, 243, 243, 255, 258, 272, 278, 279, 284, 288, 289, 290, 303, 303, 308, 310, 316, 317, 330, 330, 342, 343, 365, 382, 392], "q = (0, 0, 1)": [64, 81, 91, 92, 109, 116, 122, 124, 127, 130, 136, 156, 178, 180, 182, 193, 203, 228, 236, 251, 251, 261, 261, 274, 275, 286, 287, 288, 292, 299, 303, 303, 314, 314, 324, 327, 333, 339, 347, 359, 378, 387], "q = (1/2, 1/2, 0)": [80, 81, 85, 87, 108, 115, 116, 130, 136, 140, 143, 149, 169, 175, 180, 181, 205, 206, 248, 249, 265, 266, 270, 275, 278, 278, 284, 293, 297, 301, 303, 305, 308, 308, 328, 329, 337, 344, 362, 368, 372, 378]}, "dispersion_cm-1": {"(ζ, 0, 0)": {"ζ = 0": [0, 0, 0, 80, 91, 94, 110, 110, 122, 125, 130, 139, 151, 191, 200, 208, 211, 225, 233, 243, 248, 252, 259, 270, 273, 278, 290, 293, 296, 299, 308, 313, 318, 324, 326, 328, 333, 351, 351, 360, 378, 398], "ζ = 1/2*": [54, 76, 82, 92, 98, 101, 113, 115, 123, 126, 138, 158, 170, 175, 178, 201, 203, 221, 242, 247, 254, 262, 264, 267, 275, 286, 287, 292, 293, 294, 302, 308, 311, 319, 329, 334, 338, 349, 355, 362, 376, 383], "ζ = 1": [64, 81, 91, 92, 109, 116, 122, 124, 127, 130, 136, 156, 178, 180, 182, 193, 203, 228, 236, 251, 251, 261, 261, 274, 275, 286, 287, 288, 292, 299, 303, 303, 314, 314, 324, 327, 333, 339, 347, 359, 378, 387]}, "(0, ζ, 0)": {"ζ = 0": [0, 0, 0, 80, 91, 94, 110, 110, 122, 125, 130, 139, 151, 191, 200, 208, 211, 225, 233, 243, 248, 252, 259, 270, 273, 278, 290, 293, 296, 299, 308, 313, 318, 324, 326, 328, 333, 351, 351, 360, 378, 398], "ζ = 1/2*": [60, 71, 79, 94, 109, 115, 120, 122, 123, 128, 139, 142, 149, 187, 195, 199, 205, 229, 243, 243, 254, 262, 269, 270, 281, 284, 286, 290, 296, 303, 303, 306, 310, 313, 316, 331, 332, 340, 347, 362, 381, 392], "ζ = 1": [64, 81, 91, 92, 109, 116, 122, 124, 127, 130, 136, 156, 178, 180, 182, 193, 203, 228, 236, 251, 251, 261, 261, 274, 275, 286, 287, 288, 292, 299, 303, 303, 314, 314, 324, 327, 333, 339, 347, 359, 378, 387]}, "(0, 0, ζ)": {"ζ = 0": [0, 0, 0, 80, 91, 94, 110, 110, 122, 125, 130, 139, 151, 191, 200, 208, 211, 225, 233, 243, 248, 252, 259, 270, 273, 278, 290, 293, 296, 299, 308, 313, 318, 324, 326, 328, 333, 351, 351, 360, 378, 398], "ζ = 1/2*": [49, 55, 85, 86, 89, 103, 110, 114, 126, 130, 132, 145, 157, 193, 193, 203, 207, 227, 243, 244, 252, 252, 266, 269, 272, 281, 291, 293, 294, 300, 309, 311, 313, 321, 322, 325, 328, 347, 353, 358, 378, 394], "ζ = 1": [64, 81, 91, 92, 109, 116, 122, 124, 127, 130, 136, 156, 178, 180, 182, 193, 203, 228, 236, 251, 251, 261, 261, 274, 275, 286, 287, 288, 292, 299, 303, 303, 314, 314, 324, 327, 333, 339, 347, 359, 378, 387]}}, "density_of_states": {"bin_width_cm-1": 20, "percent_of_modes": [0, 0, 1, 3, 6, 7, 7, 5, 3, 5, 4, 3, 5, 10, 10, 11, 7, 5, 4, 3]}, "mean_frequency_cm-1": 233, "mean_frequency_by_element_cm-1": {"Cu": 122, "Co": 206, "Sn": 145, "S": 278}, "debye_temperature_of_the_mean_frequency_K": 446, "widest_gap_cm-1": 0, "zero_point_energy_meV_per_atom": 43.3, "vibrational_free_energy_meV_per_atom": {"50 K": 43, "100 K": 41, "200 K": 28, "298 K": 5, "600 K": -105, "1000 K": -310}, "vibrational_entropy_J_per_K_mol_atoms": {"50 K": 1.8, "100 K": 7.0, "200 K": 17.9, "298 K": 26.2, "600 K": 42.6, "1000 K": 55.1}, "isochoric_heat_capacity_J_per_K_mol_atoms": {"50 K": 4.2, "100 K": 11.4, "200 K": 19.5, "298 K": 22.2, "600 K": 24.2, "1000 K": 24.7}, "isochoric_specific_heat_at_298_K_J_per_g_K": 0.423, "mean_on_site_force_constant_N_per_m": {"Cu": 65, "Co": 168, "Sn": 196, "S": 157}, "rms_displacement_along_one_axis_at_298_K_Å": {"Cu": 0.104, "Co": 0.075, "Sn": 0.079, "S": 0.077}, "rms_displacement_along_one_axis_at_0_K_Å": {"Cu": 0.049, "Co": 0.041, "Sn": 0.036, "S": 0.047}, "rms_displacement_by_axis_at_298_K_Å": {"Cu": {"a": 0.099, "b": 0.111, "c": 0.102}, "Co": {"a": 0.076, "b": 0.075, "c": 0.074}, "Sn": {"a": 0.085, "b": 0.075, "c": 0.078}, "S": {"a": 0.077, "b": 0.08, "c": 0.076}}}, "structure": {"cell": {"a": 6.995, "b": 7.194, "c": 9.905}, "sites": [["Cu", "2a", 0, 0, 0], ["Co", "2b", 0, 0.5, 0.2699], ["Co", "4c", 0.2516, 0, 0.3838], ["Sn", "4d", 0, 0.2505, 0.6343], ["S", "4c", 0.2461, 0, 0.1515], ["S", "4c", 0.2556, 0, 0.6165], ["S", "4d", 0, 0.2155, 0.3788], ["S", "4d", 0, 0.2817, 0.8869]], "relaxed_in": "r²SCAN", "starting_structure": "a calculated one from the Materials Project"}, "ground_state": {"method": "r²SCAN", "program": "dft", "energy_above_hull_meV_per_atom": 38, "magnetic_order": "ferromagnetic", "kind_of_order_is_decided_in_this_method": false}, "notes_on_the_results": {"notes": ["The zone's boundary is listed only where a wave doubles the cell. The softest mode there has 64% of its kinetic energy on Sn and 24% on S, and moves the atoms mostly along b. Sn moves furthest.", "The spectrum has no gap wider than 6 cm⁻¹.", "It's calculated as a metal, without LO–TO splitting, so if the real crystal has a gap, the top of each band of modes may be too low.", "The forces are those of its calculated ferromagnetic order at 0 K.", "The remaining notes are on the crystal's structure and ground state.", "The magnetic order is undecided, since the lowest states are too close to rank with confidence.", "The ground state's bands, in r²SCAN, touch or overlap only slightly, and that functional can close a real gap."]}, "run_times": {"this_property": ["r²SCAN single point, 114 runs (spin-polarised): from 28 s (14 atoms, 6×6×6 k-mesh) to 5.1 min (28 atoms, 108 k-points) on 16 vCPUs, summing to 4.8 h.", "phonopy, phonon spectrum and thermal properties from given force constants (14 atoms): 2 s on 4 vCPUs (AMD EPYC).", "phonopy, phonon density of states from given force constants (14 atoms): 1 s on 4 vCPUs (AMD EPYC).", "phonopy, phonon dispersion from given force constants (14 atoms): 1 s on 4 vCPUs (AMD EPYC).", "Together these used 77 vCPU-hours."]}}